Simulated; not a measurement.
{"fragment": "CH3CNHC", "formula": "C3H4N", "face": "Ru(0001)", "about": "Part of a network of reactions for the thermal atomic layer deposition of Ru on itself. The slab was cut from the crystal at rev-vdW-DF2's lattice (a = 2.711, c = 4.276 Å), and is 6.4 Å thick, with its lowest 50% of atoms held. In rev-vdW-DF2's tests of this slab with Cl, CO and an adatom, a finer k-mesh than the energies' moved an energy of adsorption by up to 0.01 eV (0.5%), a wider cell (where the site was the same) by 0.01 eV (0.6%), and more held layers by 0.07 eV (3.3%), where the percentages are of those energies' mean size.", "method": "Plane-wave PAW DFT. rev-vdW-DF2 made the structures and vibrations, from starts that learned potentials proposed, and r²SCAN+rVV10, optB88-vdW and RPBE are single points on those structures. optB88-vdW is close kin to rev-vdW-DF2, so their agreement shows little, and RPBE has no dispersion, so it binds large fragments too weakly. A star marks what is adsorbed. Each fragment is alone in its cell on a clean face, where a film that grows is crowded and rough. Energies are electronic, with no zero-point energy unless they say so. The slab is Ru64, with its lowest 32 atoms held, in a cell of 1.02 nm² by 22.5 Å, with a dipole correction. Its k-mesh is 2×2 shifted for structures and 3×3 shifted for energies, which are extrapolated from a Gaussian smearing of 0.2 eV. Each energy had a search for lower electronic states. rev-vdW-DF2's also tested for a magnet, and the other methods have spin only where it found one. Free molecules and solids were relaxed in rev-vdW-DF2 too, in cells and meshes of their own, and each method has one cutoff for them and the slab. Atoms count as bonded within 1.22 times the sum of their covalent radii plus 0.1 Å, and hollows of different stacking aren't told apart. Wavenumbers are with the slab held still, so by the reduced mass the stretch of a bond to one of its atoms is too low, by up to about half where that atom is much the lighter.", "search": "The learned potential PET-MAD relaxed 112 starts, which were made by docking it at random sites. It then tried 64 changes to the lowest. Another learned potential relaxed 144 more starts. DFT relaxed 4 of the proposed structures.", "known_errors": ["Against 9 binding energies of H, O and small molecules on Ru, Rh and Ir, derived from measurements, the mean absolute error was 0.33 eV (29% of the mean size) in rev-vdW-DF2, 0.49 (43%) in r²SCAN+rVV10, 0.33 (29%) in optB88-vdW and 0.29 (25%) in RPBE. In rev-vdW-DF2, all of them were too strong. RPBE's error is mostly that of NH₃ and two alkanes, which it binds too weakly or not at all. In rev-vdW-DF2, 7 differences between them of over 0.2 eV (0.61 on average) were 25% off, and 100% had the right sign. So rev-vdW-DF2 missed our pass mark (0.2 eV and 25%, with differences under 50% off and 85% right in sign). Trends between faces are barely tested. No measured case had a halogen, a precursor or a large ligand, or was on Mo or a compound.", "A random 75 early fragments were searched again, about three times as hard and from another seed. In rev-vdW-DF2 that found a state over 0.1 eV lower (3% of a mean formation energy) in 6 of them, by at most 0.8 eV. The larger ones among them had had about 50 to 65 starts on PET-MAD, where later ones have 112."], "first_starts_that_became_something_else_on_PET-MAD": {"CH3C(C)NH*": 1}, "formation_energy_eV": {"reaction": "3 CH4(g) + NH3(g) → CH3CNHC* + 5.5 H2(g)", "rev-vdW-DF2": 2.88, "r²SCAN+rVV10": 3.17, "optB88-vdW": 3.01, "RPBE": 4.45, "range": "1.57 eV, 46% of their mean size (0.29 eV without RPBE)", "signs": "agree"}, "in_rev-vdW-DF2": {"bonded": "C to 3 Ru; N to 1 Ru; C to 2 Ru", "bonds_to_the_slab_Å": {"C1–Ru(s)": [1.97, 2.0, 2.12], "N2–Ru(s)": [2.21], "C4–Ru(s)": [2.06, 2.33]}, "own_bonds_Å": {"C1–N2": 1.41, "N2–H3": 1.03, "N2–C4": 1.41, "C4–C5": 1.51, "C5–H6": 1.1, "C5–H7": 1.1, "C5–H8": 1.1}, "bader_charge_e": -0.62, "bader_charges_e": {"C1": -0.13, "N2": -1.09, "H3": 0.4, "C4": 0.11, "C5": 0.01, "H6": 0.01, "H7": 0.04, "H8": 0.03}, "work_function_eV": {"clean": 5.3, "with_it": 4.39}, "d_band_centre_of_the_bonded_atoms_when_clean_eV": -1.46, "largest_move_of_a_slab_atom_Å": 0.15, "wavenumbers_cm-1": "72 140 183 250 265 371 401 420 544 645 700 897 958 1049 1083 1124 1332 1349 1397 1416 2893 2952 2982 3294", "poses_and_their_eV_above_it_on_the_structures_mesh": [["C to 3 Ru; N to 1 Ru; C to 2 Ru", 0.0], ["C to 3 Ru; N to 1 Ru; C to 2 Ru", 0.03], ["C to 3 Ru; N to 1 Ru; C to 2 Ru", 0.1], ["C to 3 Ru; C to 1 Ru", 0.12]], "structure_Å": "C1 0.00 0.00 1.21; N2 -0.33 1.04 2.09; H3 0.30 1.29 2.87; C4 -1.42 1.90 1.78; C5 -1.65 2.90 2.89; H6 -0.70 3.22 3.37; H7 -2.28 2.42 3.66; H8 -2.19 3.78 2.54; Ru(s) 1.51 -0.70 0.10; Ru(s) 0.13 1.77 0.05; Ru(s) -1.38 -0.77 0.03; Ru(s) -2.60 1.66 0.11"}, "run_times": ["a search for a fragment's poses with the learned potential PET-MAD (72 atoms): 323 s on 16 vCPUs (AMD EPYC).", "relaxations with a learned potential, and not DFT (72 atoms): 27 s on one shared H100.", "rev-vdW-DF2 relaxation of a slab, 5 runs (64 to 72 atoms): 29 to 235 s each on 16 vCPUs (AMD EPYC).", "rev-vdW-DF2 single point on a slab, with a search for lower electronic states, 3 runs (64 to 72 atoms): 16 to 310 s each on 16 vCPUs (AMD EPYC).", "r²SCAN+rVV10 single point on a slab, with a search for lower electronic states, 2 runs (64 to 72 atoms): 130 to 154 s each on 16 vCPUs (AMD EPYC).", "optB88-vdW single point on a slab, with a search for lower electronic states, 2 runs (64 to 72 atoms): 32 to 66 s each on 16 vCPUs (AMD EPYC).", "RPBE single point on a slab, with a search for lower electronic states, 2 runs (64 to 72 atoms): 24 to 46 s each on 16 vCPUs (AMD EPYC).", "rev-vdW-DF2 force constants of an adsorbate by finite differences in the DFT code, 2 runs (72 atoms): 404 to 434 s each on 16 vCPUs (AMD EPYC)."]}